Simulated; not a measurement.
{"formula": "Ra4LuIr3O12", "space_group": "R-3m", "property": "relaxed structure and formation energy", "method": {"name": "r²SCAN", "program": "Our DFT code, and our DFT code for spin–orbit coupling, in r²SCAN's locally collinear form", "known_error": "On oxides and halides in our tests, it missed measured formation enthalpies by 0.07 eV per atom and volumes by 1% on average."}, "notes": ["A learned potential took the relaxation's first steps, and DFT finished it. No distortion of lower symmetry was looked for, except any that an order of spins or orbitals brings, so the crystal may be unstable against one.", "The values with spin–orbit coupling rest on a further run, with no atom moved and the spins started along c. All the others leave it out. In our tests on six compounds, our DFT code and VASP differed by 0.01 eV per atom on average in the coupling's effect on the formation energy.", "The hull is built from a list of measured and predicted phases of these elements, in the same method. Most of those were relaxed by a learned potential and then loosely by DFT, which in a few left the potential's cell as it was.", "In our tests the cohesive energies of 22 transition metals missed by 0.4 eV per atom on average, and a compound carries its elements' errors in proportion.", "A label such as Ra1 counts that element's sites, in the structure's order.", "The formation energy is relative to bcc Ra, hcp Lu (ferromagnetic in r²SCAN, unlike the real metal; the moments lower that metal by about 25 meV per Lu atom), fcc Ir and O₂ molecules.", "Nearly all the compounds of Ra from which the hull is built are copies of like elements' compounds, so a missing competing phase is likelier than usual.", "Radium has no stable isotope, so this crystal is radioactive.", "Its two gaps alone don't show whether spin–orbit coupling has inverted the bands.", "Without a U, r²SCAN can turn an insulating oxide or halide with moments into a metal.", "The magnetic orders were compared without spin–orbit coupling, which is strong on Ir, and can change which is lowest.", "r²SCAN can give a metal moments that are too large, or that the real one lacks, and can choose the wrong order."], "caution": "Some of these results are doubtful; see the notes after them.", "structure": {"cell": {"a": 5.951, "c": 29.287}, "sites": [["Ra", "6c", 0, 0, 0.128], ["Ra", "6c", 0, 0, 0.2876], ["Lu", "3a", 0, 0, 0], ["Ir", "3b", 0, 0, 0.5], ["Ir", "6c", 0, 0, 0.413], ["O", "18h", 0.1539, 0.8461, 0.457], ["O", "18h", 0.1586, 0.8414, 0.6244]], "relaxed_in": "r²SCAN", "before_relaxation": {"source": "a guess, made by putting other elements into another crystal's structure, with its cell estimated from like compounds, by learned potentials and a fit to DFT's volumes", "space_group": "C2/m", "cell": {"a": 10.315, "b": 5.95, "c": 10.452, "beta": 109.82}, "sites": [["Ra", "4i", 0.1278, 0, 0.3817], ["Ra", "4i", 0.2878, 0, 0.8672], ["Lu", "2a", 0, 0, 0], ["Ir", "2d", 0, 0.5, 0.5], ["Ir", "4i", 0.4162, 0, 0.2409], ["O", "4i", 0.2189, 0, 0.1226], ["O", "4i", 0.3841, 0, 0.6232], ["O", "8j", 0.0404, 0.2611, 0.8716], ["O", "8j", 0.1197, 0.2664, 0.6287]]}}, "values": {"formation_energy_eV_per_atom": -2.185, "energy_above_hull_meV_per_atom": 0, "cohesive_energy_eV_per_atom": 5.47, "band_gap_eV": 0.0, "states_at_fermi_level_per_eV_per_atom": 0.37, "unenhanced_sommerfeld_coefficient_mJ_per_K2_per_mol_of_atoms": 0.87, "density_g_per_cm3": 10.25, "volume_Å3_per_atom": 14.97, "magnetic_order": "antiferromagnetic", "kind_of_order_is_decided_in_this_method": true, "net_moment_μB_per_formula_unit": 0.0, "formation_energy_with_spin_orbit_eV_per_atom": -2.199, "band_gap_with_spin_orbit_eV": 0.06, "dimensions_of_bonding": 3, "is_polar": false, "nearest_neighbours_Å": {"Ir–O": 1.97, "Lu–O": 2.19, "Ra–O": 2.94}, "neighbours": {"Ra1": "12 O (6 at 2.98, 3 at 3.02 and 3 at 3.09 Å) [RaO₁₂ anticuboctahedron]", "Ra2": "12 O (3 at 2.94, 6 at 2.98 and 3 at 3.05 Å) [RaO₁₂ cuboctahedron]", "Lu": "6 O at 2.19 Å [LuO₆ octahedron]", "Ir1": "6 O at 2.03 Å and 2 Ir at 2.55 Å [IrO₆ octahedron, angles 85 to 95°]", "Ir2": "6 O (3 at 1.97 and 3 at 2.04 Å) and 1 Ir at 2.55 Å [IrO₆ octahedron, angles 85 to 92°]", "O1": "2 Ir at 2.03 and 2.04 Å (77° apart) and 4 Ra (1 at 2.94, 2 at 2.98 and 1 at 3.02 Å)", "O2": "1 Ir at 1.97 Å, 1 Lu at 2.19 Å and 4 Ra (2 at 2.98, 1 at 3.05 and 1 at 3.09 Å)"}, "shortest_distances_of_other_pairs_Å": {"Ra–Ir": 3.58, "Ra–Lu": 3.69}, "lowest_mixture_of_other_formulas": [{"formula": "Ra3LuIr2O9", "space_group": "P6_3/mmc", "share_of_atoms": 0.75, "formation_energy_eV_per_atom": -2.31, "structure_is_by_analogy": true}, {"formula": "RaIrO3", "space_group": "P6_3/mmc", "share_of_atoms": 0.25, "formation_energy_eV_per_atom": -1.775, "structure_is_by_analogy": true}], "energy_above_that_mixture_meV_per_atom": -9}, "notes_on_the_results": {"notes": ["The states at the Fermi level are averaged over about 0.1 eV. Its bands overlap so little that this average may be what gives it most of them, so they and the Sommerfeld coefficient are only rough.", "The crystal's relaxation began in space group C2/m with 20 atoms in the primitive cell, and ended within 0.03 Å of the higher symmetry of space group R-3m.", "Through its 12 O, Ra1 shares faces with 7 Ra, 1 Lu and 6 Ir, and corners with 9 Ra and 3 Ir. Through its 12 O, Ra2 shares faces with 7 Ra, 3 Lu and 4 Ir, and corners with 9 Ra and 3 Ir. Through its 6 O, Lu shares faces with 8 Ra, and corners with 6 Ir. Through its 6 O, Ir1 shares faces with 6 Ra and 2 Ir, and corners with 6 Ra. Through its 6 O, Ir2 shares faces with 7 Ra and 1 Ir, and corners with 3 Ra and 3 Lu.", "No other structure of this formula was found to lie lower.", "Any gap is under 0.05 eV, as the valence and conduction bands touch or nearly do.", "The run with the coupling has a gap of 0.06 eV, and the ground state has none without it, where one under 0.05 eV counts as none.", "With spin–orbit coupling, Ir's spin density can point many ways within each atom, and r²SCAN has no unique form for that. The run with it takes the locally collinear form, which follows the spin's direction at each point. The gap and Ir's spin can depend strongly on that choice, and on the code. The projected form, which is our DFT code's default and takes only the spin along one axis, tends to give narrower gaps, and the multicollinear form wider ones. None is known to be the most accurate. We haven't tested this form's energies or densities of states against another code."]}, "run_times": {"relaxation_and_ground_state": ["The learned potential PET-MAD, first guess at the structure, which DFT may not use (20 atoms): 9 s on 4 vCPUs (AMD EPYC).", "Our DFT code, r²SCAN single point, 2 runs (20 atoms): 59 s (64 k-points, light settings) and 2.3 min (32 k-points, spin-polarised) on 4 vCPUs (Intel Xeon).", "Our DFT code, r²SCAN single point, 13 runs (spin-polarised, light settings): from 29 s (20 atoms, 64 k-points) to 6.1 min (80 atoms, 25 k-points) on 16 vCPUs (Intel Xeon), summing to 22 min.", "Our DFT code, r²SCAN relaxation, 6 runs: from 3.5 min (20 atoms, 288 k-points, spin-polarised, 2 steps) to 18 min (20 atoms, 147 k-points, spin-polarised, 13 steps) on 16 vCPUs (Intel Xeon), summing to 50 min.", "Our DFT code, r²SCAN single point with band energies (40 atoms, 200 k-points, bands at 138 k-points, spin-polarised): 21 min on 16 vCPUs (Intel Xeon).", "Our DFT code, r²SCAN single point (40 atoms, 36 k-points, with the density of states on a finer mesh, spin-polarised): 1.7 min on 16 vCPUs (Intel Xeon).", "Our DFT code, r²SCAN+SOC single point (40 atoms, 36 k-points, with the density of states on a finer mesh): 27 min on 16 vCPUs (Intel Xeon).", "Our DFT code, r²SCAN+SOC single point with band energies (40 atoms, 36 k-points, bands at 13 k-points, with a search for the band edges over many further k-points): 6.5 min on 16 vCPUs (Intel Xeon).", "Together these used 35 vCPU-hours."]}}